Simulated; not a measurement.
{"formula": "Sc3HfAs4", "space_group": "Cmmm", "property": "orbital make-up of the electronic states", "method": {"name": "r²SCAN, with Löwdin's projections of the states", "program": "our DFT code", "known_error": "In our tests on 61 crystals, our DFT code and VASP agreed within 0.05 eV on a centre and 1 point on a share nine times in ten, but another choice of orbitals often changes a share by 10 to 60% of itself, and typically moves a centre by 0.1 eV, or by 0.3 for an early metal's d and 0.7 for a metal's p."}, "notes": ["Our DFT code projects the states on free atoms' orbitals, made orthogonal by Löwdin's method, and our own script averages over energy, so counts and shares are approximate.", "A shell's centre is the mean energy of the middle 80% of its filled states, over all its element's atoms, and its marks are the means around their 10% and 90% points. Its count includes its share of the bonds, so a formally empty shell has one too.", "Energies are from the Fermi level, and states are counted down to −17 eV. A shell may have gaps between its marks, so its centre is a mean and needn't be a level. Weight in a distant band can pull a mark far out, and the centre too.", "Densities of states are of both spins, and are converged to about 5%, except beside narrow peaks and in dips. Those at the Fermi level are averaged over about 0.1 eV, so beside a steep edge they take in its tail.", "The rest of the states lies in shells that aren't named, such as most elements' outer s, or in no orbital, as between the atoms. Most metals' empty p shells aren't projected on, so their neighbours' counts and shares take in part of that weight.", "The d shell of Sc is wide enough to take in part of the neighbours' states, so its weight in the filled states and at the Fermi level can be too high.", "These states are calculated without spin–orbit coupling, which would split Hf 5d."], "values": {"filled_shells": {"Sc 3d": {"electrons_per_atom": 1.8, "centre_eV": -3.05, "lower_mark_eV": null, "upper_mark_eV": -1.1}, "Hf 5d": {"electrons_per_atom": 2.9, "centre_eV": null, "lower_mark_eV": null, "upper_mark_eV": -1.2}, "As 4s": {"electrons_per_atom": 1.6, "centre_eV": -11.47, "lower_mark_eV": -12.2, "upper_mark_eV": -10.2}, "As 4p": {"electrons_per_atom": 4.0, "centre_eV": -3.42, "lower_mark_eV": -5.1, "upper_mark_eV": -2.0}}, "states_at_the_fermi_level_per_eV_per_atom": 0.22, "mean_states_per_eV_per_atom_in_ranges_from_the_fermi_level": {"−1.5 to 0 eV": 0.14, "−0.3 to 0 eV": 0.19, "0 to 0.3 eV": 0.3, "0 to 1.5 eV": 0.56}, "shares_at_the_fermi_level_percent": {"Sc 3d": 53, "Hf 5d": 25, "As 4p": 16, "As 4s": 1, "the rest": 5}, "states_at_the_fermi_level_per_eV_per_atom_of_its_element": {"Sc 3d": 0.31, "Hf 5d": 0.45, "As 4s": 0.003, "As 4p": 0.071}}, "structure": {"cell": {"a": 7.715, "b": 10.886, "c": 3.85}, "sites": [["Sc", "2a", 0, 0, 0], ["Sc", "4f", 0.25, 0.25, 0.5], ["Hf", "2b", 0.5, 0, 0], ["As", "4h", 0.2517, 0, 0.5], ["As", "4i", 0, 0.2511, 0]], "relaxed_in": "r²SCAN", "starting_structure": "a calculated one from the Alexandria database"}, "ground_state": {"method": "r²SCAN", "program": "our DFT code", "energy_above_hull_meV_per_atom": 0, "magnetic_order": "none"}, "notes_on_the_results": {"notes": ["Part of Hf 5d lies far down, among the s bands, which pull its lower mark down to −9.4 eV, and can pull its centre too, which comes out at −3.76 eV, so neither is given as a value.", "Part of Sc 3d lies far down, among the s bands, which pull its lower mark down to −8.0 eV, so that isn't given as a value.", "Within 1.5 eV of the Fermi level the density of states, per eV and atom and averaged over about 0.1 eV, is highest (1.09) at the upper end of that range. Within 1.5 eV of the Fermi level it is lowest (0.100) at −0.90 eV."]}, "run_times": {"this_property": ["Our DFT code, r²SCAN single point with density of states (8 atoms, 324 k-points, 2,057-point k-mesh for the density of states): 23 s on 16 vCPUs (AMD EPYC)."]}}